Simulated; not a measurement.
{"film": "amorphous In–Ga–Zn oxide (In:Ga:Zn = 2:1:3)", "defect": "one added H", "method": "Plane-wave PAW DFT in VASP 6.6.1, with the potentials In_d, Ga_d_GW, Zn, O and H, at 450 eV, in a periodic amorphous cell of about 72 metal atoms, made self-consistent at the one k-point (¼, ¼, ¼). Each run begins with a rough one in PBEsol, which in a charged cell gives a BRMIX warning, as it starts from neutral atoms. Every run is a single point at a structure that r²SCAN relaxed in our DFT code, in a cell that a learned potential had quenched. A defect's structure is a minimum from a search about one site. It needn't be the lowest there, nor its charge the stable one. The cell has one defect for about 100 O, and a uniform background cancels any charge. Its O are matched to the perfect film's by the least movement, which also names any vacant site, and a distance from the defect is from the nearest of that site and its H. r²SCAN and LAK are meta-GGAs, and HSE06 is a screened hybrid. A quadrupole coupling, as NMR sees it, is C_Q = eQV_zz/h, where V_zz is the largest principal value in size of the electric field gradient at the nucleus, with the atoms at rest and no spin. η is that tensor's asymmetry, from 0 to 1, and near 1 the sign of C_Q means little. Q is 2.85783 for ²H, −25.58 for ¹⁷O, 772 for ¹¹⁵In, 107 for ⁷¹Ga and 122 for ⁶⁷Zn, in mb (Pyykkö, Mol. Phys. 116, 1328, 2018), the last good to 8%. The cores are frozen, so their polarisation is left out. The atoms described are any H, any hydroxyl's O, the nearest metal to any H on metal and, where electrons are trapped, the nearby metal or pair of metals whose spheres gain most s electrons in r²SCAN. Beside an H, those must also match the metals that hold the electrons in our DFT code. If that leaves no O or no metal, the most changed one is added, which is that within 4 Å whose 1s level the defect moves most, up or down. In, Ga and Zn count as bonded to O within 2.65, 2.35 and 2.5 Å, and to H within 2.45, 2.2 and 2.25, and H to O within 1.3.", "film's_making": "The film is modelled by 7 cubic, periodic and stoichiometric cells of 162 atoms, with no surface and no hydrogen of their own. A learned potential cooled each from a melt, at 10 K/ps from 1,900 to 700 K, at no pressure. 3 more of this film's cells were dropped for beginning to crystallise. r²SCAN relaxed the cells to zero pressure, though a cube keeps a shear stress of about 1 GPa, and aged them: it put a vacancy (neutral, and +2) or a proton at each O, or a hydride beside each metal atom, relaxed, undid that and relaxed again, and kept any form that was over 0.04 eV lower with no O–O or metal–metal bond. A wider search can still find lower ones. A sputtered or ALD film isn't made so, and its structure may differ.", "known_errors": "Against PySCF's r²SCAN with all electrons in 11 small molecules, the gradients at In, Ga and Zn were on average 10 to 12% too small with the usual potentials, and 2 to 4% with semicore ones, which free the next s and p shells. With either they were about 4% too small at O, and 3% too large at H. In four cells of amorphous InGaZnO₄, semicore potentials raised In's by 10%, Ga's by 9% and Zn's by 4%. No value here is corrected for that. In five defects' cells with the usual potentials, a cutoff of 600 eV or four k-points moved an element's in r²SCAN by under 1% on average. No larger cell was tried, and no second code has repeated a film.", "lab_check": "Against seven measured couplings of Zn, Ga and O in crystalline oxides and hydroxides, r²SCAN's median miss was 20%, which misses our bar of 15%, LAK's 20% and HSE06's 18%. r²SCAN's were 20 to 26% too small at three Ga, 43% at the one Zn, and up to 17% too large at three O. With semicore potentials, which we tried afterwards, its median miss was 18%. We found none at In or H, or in a film.", "series": "Quadrupole couplings: added H atoms in amorphous In–Ga–Zn oxide (In:Ga:Zn = 2:1:3)", "cell": {"name": "cell 7, site 115", "atoms_with_no_defect": "In24 Ga12 Zn36 O90", "side_Å": 12.76, "film's_density_g/cm³": 6.06}, "charge": "−1", "hydrogen_is": "H on metal", "atoms_within_4_Å_of_the_defect_or_described_below,_by_their_numbers_in_this_cell,_xyz_in_Å": "H 162: 0.00 0.00 0.00; In 4: -0.18 -1.44 1.16; O 115: 0.01 -1.17 -2.10; In 1: 1.91 -1.05 -1.24; In 13: -1.17 1.71 1.42; O 78: 0.24 0.47 2.48; Zn 54: 1.89 0.85 1.48; O 106: 2.02 -1.33 0.94; Ga 30: 1.19 2.19 -1.07; O 101: -2.21 -1.41 0.78; O 125: 0.59 2.61 0.61; O 119: -2.37 1.37 -0.24; O 112: 2.49 0.97 -0.75; In 19: -2.70 -0.57 -1.00; O 88: -0.16 2.11 -2.33; In 17: -0.42 0.33 -3.51; Zn 48: -2.00 2.70 -1.53; O 110: -0.44 -3.67 0.27; O 95: -2.43 -0.01 -3.01; O 147: -0.71 -2.45 2.92", "about_this_form": ["This form came from a search for H on metal, which usually isn't the lowest at this charge: in r²SCAN a hydroxyl beside a metal–metal bond is often lower."], "nuclei": [{"nucleus": "²H of atom 162", "is": "an H on metal", "neighbours_(and_how_many_O_each_metal_has)": "In at 1.86 Å (5 O); nearest O at 2.40 and 2.54 Å", "C_Q_MHz": {"r²SCAN": 0.034, "LAK": 0.036, "HSE06": 0.035}, "η": {"r²SCAN": 0.29, "LAK": 0.29, "HSE06": 0.3}}, {"nucleus": "¹⁷O of atom 115", "is": "the most changed O within 4 Å", "neighbours_(and_how_many_O_each_metal_has)": "Zn at 1.95 Å (5 O), In at 2.08 Å (5 O), In at 2.10 Å (5 O)", "from_the_defect_Å": 2.4, "in_the_perfect_film": "Zn at 2.06 Å (5 O), In at 2.09 Å (5 O), In at 2.17 Å (5 O)", "moved_from_there_Å": 0.26, "in_the_perfect_film_in_r²SCAN": {"C_Q_MHz": -2.15, "η": 0.13}, "C_Q_MHz": {"r²SCAN": 2.84, "LAK": 2.68, "HSE06": 3.03}, "η": {"r²SCAN": 0.74, "LAK": 0.71, "HSE06": 0.79}}, {"nucleus": "¹¹⁵In of atom 4", "is": "the nearest metal to an H on metal", "neighbours": "O at 2.06, 2.09, 2.21, 2.36 and 2.41 Å; H at 1.86 Å; nearest metal Zn at 3.11 Å", "from_the_defect_Å": 1.86, "in_the_perfect_film": "O at 2.02, 2.08, 2.10, 2.30 and 2.31 Å; nearest metal Zn at 3.24 Å", "moved_from_there_Å": 0.16, "in_the_perfect_film_in_r²SCAN": {"C_Q_MHz": -302, "η": 0.18}, "C_Q_MHz": {"r²SCAN": 338, "LAK": 338, "HSE06": 356}, "η": {"r²SCAN": 0.51, "LAK": 0.51, "HSE06": 0.51}}], "other_atoms_within_4_Å": {"columns": "the atom (and its neighbours), its distance from the defect in Å, C_Q in MHz in the perfect film in r²SCAN, the same here in r²SCAN, LAK and HSE06, and η here in r²SCAN", "rows": ["In 1 (5 O) 2.51 147 -103 -104 -109 0.90", "In 13 (5 O) 2.51 159 175 174 183 0.63", "O 78 (In2Zn2) 2.54 1.46 1.99 1.85 2.06 0.77", "Zn 54 (5 O) 2.55 -29.5 -27.4 -27.9 -28.5 0.40", "O 106 (In3Zn) 2.59 3.27 1.38 1.29 1.48 0.75", "Ga 30 (4 O) 2.71 -15.5 17.0 17.1 17.6 0.73", "O 101 (In2Zn) 2.73 5.27 4.70 4.32 4.95 0.18", "O 125 (In2GaZn) 2.75 2.10 2.26 2.06 2.44 0.80", "O 119 (In2Zn) 2.75 4.35 3.98 3.72 4.15 0.66", "O 112 (InGaZn2) 2.77 3.30 3.32 3.12 3.43 0.34", "In 19 (5 O) 2.94 396 400 396 420 0.54", "O 88 (InGaZn2) 3.15 -2.35 -2.15 -2.11 -2.22 0.76", "In 17 (5 O) 3.55 251 276 275 293 0.36", "Zn 48 (4 O) 3.69 -23.5 -22.2 -22.3 -23.0 0.92", "O 110 (InGaZn2) 3.71 1.83 1.71 1.63 1.77 0.80", "O 95 (In2Zn2) 3.87 2.92 -3.04 -2.93 -3.17 0.87", "O 147 (In2GaZn) 3.87 3.17 3.33 3.14 3.52 0.65"]}, "run_times": ["r²SCAN ground state, with core levels and field gradients, in VASP, 2 runs (162 to 163 atoms): 386 to 465 s each on 16 vCPUs (AMD EPYC, Intel Xeon).", "LAK ground state, with core levels and field gradients, in VASP (163 atoms): 657 s on 16 vCPUs (Intel Xeon).", "HSE06 ground state, with core levels and field gradients, in VASP (163 atoms): 2,875 s on 16 vCPUs (Intel Xeon)."]}